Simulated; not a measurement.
{"material": "amorphous Ti₄₃Zr₃₀Si₂₇", "family": "amorphous metals", "design": {"base": "Ti", "second": "Si", "second_percent": 27, "third": "Zr", "third_percent": 30, "fourth": null, "fourth_percent": 0}, "nominal_atomic_percent": {"Si": 27.0, "Ti": 43.0, "Zr": 30.0}, "method": "The learned potential PET-MAD-S 1.6 cooled 6 melts of about 100 atoms (starting temperature 2300 to 2600 K) at 25 to 28 K/ps, with its pressure corrected to DFT's, to 45% of their starting temperature, and then to 300 K in a few ps. r²SCAN then relaxed each glass's atoms and volume at 0 K. So fast a quench leaves more disorder than a real glass has, and the composition may really crystallise or unmix. VASP then calculated the cells in r²SCAN at one k-point, without spin. A cell counts as relaxed if no force is over 0.15 eV/Å. A learned potential proposes how the ions follow a strain, and directions in which it slides are pinned. That can leave one cell's modulus a fifth too high. The moduli are Voigt's averages, an upper bound. Neighbours are counted within the mean of their solid-angle shells, and their means are over the atoms. The mean bond length averages each kind of bond's median. In the list of neighbours alone, the pairs of Zr with any metal are instead counted up to the first minimum in each pair's radial distribution function, pooled over our metallic glasses: 4.06 Å for Ti–Zr and 4.18 Å for Zr–Zr. Those minima are broad, and cutoffs that were 0.1 Å shorter would lower the count around Zr by 2%. The longest of those pairs needn't touch. The solid-angle shells leave out a large atom's furthest neighbours, so the mean coordination number is under this list's average of 12.8, and the mean bond length is shorter than it would be over this list's pairs. Counts up to those minima weren't in the check against measurements. The formation energy is from the elements' crystals and molecules, whose runs had their own cutoff and k-meshes, with no correction.", "check_against_measurements": {"summary": "Against measurements on amorphous metals, this method's mean error, and its root-mean-square error in a change, were: density 3% high and 9% (31 cases); Young's modulus 9% low and 17% (58 cases, and 2 with no value). Over amorphous materials of all sorts, they were 1% high and 2% for 50 bond lengths, and 1% high and 13% for 53 coordination numbers. No formation energy or thermal conductivity was compared. Magnetisations were compared almost only for alloys rich in Fe, Co and Ni. The spins start parallel, so a dilute alloy can keep a moment here and really be no ferromagnet, as Co₄₅Y₅₅ did, with 0.12 T.", "properties": {"density": {"bar": "missed, with an error in a change of 9%, against a bar of 5.5% and 80% for predicting no change", "least_change_taken_as_resolved": "10%"}, "Young's modulus": {"bar": "missed, with an error in a change of 17% (20% among films), against a bar of 11% and 81% for predicting no change", "least_change_taken_as_resolved": "22%"}}}, "known_limit": "The mean bond length averages each kind of bond's median length, by their numbers. So it isn't a true mean, and can't show a tail of long bonds.", "caution": "Some of these results are doubtful; see the notes after them.", "density_g_per_cm3": {"mean": 5.137, "standard_error": 0.007, "cells": 6}, "youngs_modulus_gpa": null, "mean_coordination": {"mean": 11.883, "standard_error": 0.02, "cells": 6}, "mean_bond_length_angstrom": {"mean": 2.942, "standard_error": 0.004, "cells": 6}, "formation_energy_ev_per_atom": {"mean": -0.41, "standard_error": 0.005, "cells": 6}, "reuss_lower_bound_on_youngs_modulus_gpa": null, "neighbours": {"Si": {"Si": {"number": 0.679, "median_distance_angstrom": 3.153}, "Ti": {"number": 4.988, "median_distance_angstrom": 2.671}, "Zr": {"number": 4.21, "median_distance_angstrom": 2.816}}, "Ti": {"Si": {"number": 3.132, "median_distance_angstrom": 2.671}, "Ti": {"number": 5.178, "median_distance_angstrom": 2.94}, "Zr": {"number": 4.624, "median_distance_angstrom": 3.177}}, "Zr": {"Si": {"number": 3.789, "median_distance_angstrom": 2.816}, "Ti": {"number": 6.628, "median_distance_angstrom": 3.177}, "Zr": {"number": 4.967, "median_distance_angstrom": 3.384}}}, "notes_on_the_results": {"why_null": "Values of youngs_modulus_gpa and reuss_lower_bound_on_youngs_modulus_gpa that aren't known to be sound are left out.", "remarks": ["For Si–Si, over half of the pairs counted lie more than 0.4 Å beyond the sum of their covalent radii, so the figures may take in near contacts as well as bonds."]}, "run_times": ["melt and quench on the learned potential PET-MAD-S 1.6 (with VASP's single points, to correct its pressure), 6 runs (100 atoms): 3,156 to 3,280 s each on 4 vCPUs (Intel Xeon).", "r²SCAN relaxation in VASP, 6 runs (100 atoms): 716 to 2,625 s each on 16 vCPUs (AMD EPYC, Intel Xeon).", "r²SCAN elastic constants in VASP, 6 runs (100 atoms): 1,188 to 2,130 s each on 16 vCPUs (AMD EPYC, Intel Xeon)."]}